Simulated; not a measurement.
{"formula": "Fe2Rh3Zn", "space_group": "P4/mmm", "property": "plasma frequency and Fermi velocity", "method": {"name": "r²SCAN", "program": "The DFT code and BoltzTraP2 26.3.1", "known_error": "In our tests on 28 metals, its plasma frequencies missed the measured ones by 13% in the median and were mostly too high, most of all in the magnets Fe and FeSn, at 1.7 and 2.6 times the measured."}, "notes": ["BoltzTraP2 interpolated the bands from 576 irreducible k-points. The sums over the Fermi surface are at 300 K, without spin–orbit coupling. The plasma frequency is Drude's, unscreened. All electrons are taken to have one mean free path λ, which isn't calculated. Correlations that make electrons heavier are left out.", "These are the figures of the magnetic order that is given, and can change much with that order.", "The remaining notes are on the crystal's structure and ground state.", "r²SCAN can give a metal moments that are too large, or that the real one lacks, and can choose the wrong order."], "caution": "The crystal's structure or ground state is in some doubt; see the notes after the results.", "values": {"plasma_frequency_eV": 4.85, "rms_fermi_velocity_1e5_m_per_s": 7.56, "resistivity_times_mean_free_path_1e-16_ohm_m2": 20.0, "lowest_plasma_frequency_eV": 4.3, "highest_plasma_frequency_eV": 5.1, "resistivity_times_mean_free_path_along_best_axis_1e-16_ohm_m2": 17.2, "resistivity_times_mean_free_path_along_worst_axis_1e-16_ohm_m2": 29.4, "spin_polarisation_of_current_percent": 66}, "structure": {"cell": {"a": 3.001, "c": 8.918}, "sites": [["Fe", "2g", 0, 0, 0.1707], ["Rh", "1c", 0.5, 0.5, 0], ["Rh", "2h", 0.5, 0.5, 0.3288], ["Zn", "1b", 0, 0, 0.5]], "relaxed_in": "r²SCAN", "starting_structure": "a calculated one from the Alexandria database"}, "ground_state": {"method": "r²SCAN", "program": "dft", "energy_above_hull_meV_per_atom": 0, "magnetic_order": "ferromagnetic"}, "notes_on_the_results": {"notes": ["The plasma frequency is 5.10 eV in the ab plane and 4.30 along c, with a root mean square of 4.85.", "The resistivity times λ is 17.2 × 10⁻¹⁶ Ω m² in the ab plane and 29.4 along c, with a harmonic mean of 20.0.", "The mean plasma frequency is 4.42 eV for the majority spin and 2.00 eV for the minority spin, which add in squares. In these sums the two spins have 0.08 and 0.13 states per eV and atom, with root-mean-square velocities of 11.4 and 3.92 × 10⁵ m/s. With one relaxation time, the current's spin polarisation is 66%, in favour of the majority spin.", "The remaining notes are on the crystal's structure and ground state.", "The ground state leaves out spin–orbit coupling, which is strong on Rh, and can change or remove the moments, and with them the order and any gap."]}, "run_times": {"this_property": ["r²SCAN single point with band energies (6 atoms, 1,024 k-points, bands at 105 k-points, spin-polarised): 26 s on 4 vCPUs (AMD EPYC).", "r²SCAN single point with band energies, 4 runs (6 atoms, 1,024 k-points, spin-polarised): from 12 s (bands at 234 k-points) to 19 s (bands at 320 k-points) on 16 vCPUs (AMD EPYC), summing to 64 s.", "BoltzTraP2, band interpolation and Boltzmann transport, 3 runs (6 atoms, 11 bands): from 26 s (105 irreducible k-points) to 30 s (234 irreducible k-points) on 4 vCPUs (AMD EPYC), summing to 85 s.", "Together these used 24 vCPU-minutes."]}}